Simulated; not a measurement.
{"material": "amorphous SiO₂/largely crystalline HfO₂ with an oxide layer of 75% Li and 25% Dy", "family": "dipole layers between amorphous silica and largely crystalline hafnia", "design": {"dopant": "Li", "codopant": "Dy", "share": 25}, "added_cations_1e14_per_cm2": {"Dy": 1.81, "Li": 5.44}, "method": "Learned potentials made this structure. NEP89 quenched the two films, and PET-MAD relaxed them, and then, with every mass set to 25 u, melted the middle of the stack at 5000 K, held it at 3200 K for 4.5 ps, cooled it to 1400 K in 9 ps and then to 100 K, and relaxed it. r²SCAN in our DFT code at 500 eV (PAW, Γ point, dipole correction) then relaxed it for up to 12 steps, towards 0.12 eV/Å. Atoms tagged 0 stayed where the potentials put them, and those tagged 2 moved as one body. The undoped stacks' and crystalline oxides' values were calculated beforehand in our DFT code, with the same PAW files. A threshold shift is the vacuum step of a blank, which is the same stack with a layer of HfO₂, less this stack's. The learned potential is poor for open 4f shells, so it melted Y in place of Dy, and only the DFT relaxation tells the two apart. There Dy is trivalent, with its 4f electrons held in the core, so their levels are left out of the gap.", "check_against_measurements": "This method missed its check: for six elements, differences between mean shifts were 0.32 V off, where 0.25 was allowed and predicting no change gives 0.44. That supports a large change's direction, and not its size. The other quantities are unchecked. Measured with Dy alone, in other stacks: about −0.25 V from a 1 nm cap, of which an unknown share reached the interface (Van Elshocht et al., Journal of Vacuum Science and Technology B 27, 209, 2009). No measured shift was compared for Li.", "limits": "There is no silicon channel, gate metal or fixed charge, and the layer was put at the interface by hand. The potentials have no explicit long-range electrostatics. PET-MAD's energies favour large dipoles more than r²SCAN's do, so it probably exaggerates differences between layers. The slab's free faces can set its gap. The melt's height is fixed by an assumed volume for each oxide, which the added thickness mostly repeats.", "note": "This is one small glass. Its step scatters from glass to glass by 0.6 to 1.2 V, depending on the layer, so only the mean of many is a prediction. A state's shares are as our DFT code divides it among the atoms, and another division would give other shares.", "caution": "Some of these results are doubtful; see the notes after them.", "zero_of_the_shifts": "The blank only adds HfO₂ to HfO₂, which should shift nothing, yet its vacuum step lies 0.26 ± 0.05 V from that of the stack with no layer, for an unknown cause. So the zero of these shifts is unsure by about that much, and those from the blank were mostly more negative than the measured ones.", "threshold_shift_of_all_cells_V": {"mean": -0.707, "standard_error": 0.075, "cells": 128, "mean_from_the_stack_with_no_layer": -0.443}, "r2SCAN": {"vacuum_step_hafnia_less_silica_eV": -1.069, "slab_gap_eV": 3.939, "highest_filled_state_shares": {"O": 0.94, "Si": 0.0, "Hf": 0.06, "Li": 0.0, "Dy": 0.0}, "lowest_empty_state_shares": {"O": 0.43, "Si": 0.01, "Hf": 0.5, "Li": 0.02, "Dy": 0.03}, "threshold_shift_V": -0.549, "largest_force_left_eV_per_angstrom": 0.176, "dopants": {"Dy": {"effective_coordination_number": 4.51, "oxygen_bond_angstrom": 2.223, "share_of_its_oxygens_on_Si": 0.7, "share_of_its_oxygens_on_Hf": 0.7}, "Li": {"effective_coordination_number": 3.09, "oxygen_bond_angstrom": 1.924, "share_of_its_oxygens_on_Si": 0.53, "share_of_its_oxygens_on_Hf": 0.47}}, "Si_O_Si_bridges": 40, "oxygens_on_one_Si": 16, "O_O_bonds": 0}, "structure_from_the_learned_potentials": {"cell_angstrom": [10.5, 10.5, 28.0], "elements": "O O O O Si O Si O O O O O Si O O Si Si Si O Si Si O O O Si O Si O O Si O O O Si O O O O O Si Si O O Si O O O O O Si Si O O O O O O Si Si O Si O O O Si Si O O Si O O Si O O Hf Hf O O O O O O O O O Hf Hf O Hf O Hf Hf Hf Hf O O Hf O Hf O O O O O O O O Hf Hf O Hf Hf Hf O O O Hf O O O O O O Hf O Hf O O O O O O Hf Hf O O O Hf O O O O Hf Hf Li Li Dy Dy Li O Li Li Li O O O O O", "tags": "10110000110111101011100100001110110111110001000101110100000011100101001011211212112221121211122221221211121222221122222121121111121221211112221211111111111111", "positions_angstrom": [[1.8, 6.849, 10.273], [8.443, 6.073, 7.855], [5.182, 3.089, 14.515], [4.87, 9.756, 11.696], [9.724, 2.888, 8.336], [2.887, 0.908, 8.04], [4.263, 3.494, 7.008], [10.034, 6.24, 5.845], [0.843, 9.193, 10.162], [2.591, 2.23, 10.49], [4.219, 4.968, 6.342], [9.29, 6.22, 10.454], [3.572, 1.795, 9.245], [4.377, 7.298, 10.61], [9.522, 5.379, 13.034], [7.697, 0.242, 5.866], [5.996, 10.036, 16.195], [8.454, 5.959, 6.222], [6.769, 1.187, 11.763], [2.74, 3.684, 11.305], [4.737, 4.349, 13.611], [3.634, 6.554, 8.203], [2.22, 6.694, 6.039], [10.197, 0.961, 12.253], [1.938, 1.7, 6.954], [7.77, 4.581, 5.631], [6.352, 8.117, 6.125], [4.83, 7.526, 5.981], [7.403, 4.408, 9.708], [5.829, 0.244, 10.841], [7.218, 6.667, 14.91], [3.028, 2.708, 6.252], [8.922, 8.842, 9.067], [8.618, 5.271, 9.267], [8.655, 2.882, 7.149], [9.298, 1.969, 9.611], [6.072, 5.142, 13.048], [3.909, 3.607, 12.398], [4.778, 9.067, 15.95], [10.486, 0.753, 13.806], [7.491, 9.409, 8.509], [9.236, 10.458, 5.422], [0.541, 7.594, 7.94], [1.331, 8.072, 11.27], [6.641, 9.567, 5.393], [3.904, 3.24, 8.601], [10.012, 4.357, 8.971], [6.792, 9.867, 9.883], [6.643, 8.289, 7.708], [3.313, 6.389, 9.787], [6.568, 6.665, 13.4], [2.656, 8.439, 12.163], [7.672, 0.173, 7.5], [0.038, 7.648, 12.144], [0.144, 10.117, 7.707], [0.609, 8.67, 5.538], [5.844, 3.1, 6.837], [0.024, 8.908, 8.788], [0.727, 7.261, 6.339], [7.322, 1.73, 5.314], [9.243, 6.599, 12.052], [1.236, 3.918, 11.824], [3.204, 4.869, 10.292], [1.306, 0.767, 5.782], [0.179, 10.134, 6.077], [4.302, 8.254, 11.94], [0.671, 2.4, 7.755], [7.776, 7.221, 12.419], [3.73, 6.478, 6.606], [7.495, 7.1, 5.579], [4.894, 1.109, 9.832], [7.357, 3.101, 6.22], [4.536, 5.242, 19.142], [10.132, 9.781, 14.435], [7.366, 7.171, 22.258], [3.099, 3.636, 18.808], [1.728, 3.933, 15.186], [8.513, 1.921, 22.686], [6.692, 4.628, 17.389], [8.84, 3.672, 20.873], [1.498, 1.323, 14.16], [9.843, 1.554, 19.017], [3.263, 5.417, 22.684], [0.866, 3.668, 20.68], [0.827, 8.92, 22.639], [1.066, 0.463, 18.428], [2.364, 1.987, 15.835], [8.515, 8.919, 22.686], [9.168, 2.419, 16.722], [6.114, 3.673, 20.674], [3.216, 8.669, 17.148], [5.805, 2.83, 17.078], [5.448, 6.866, 18.436], [7.366, 3.671, 22.26], [3.269, 8.924, 22.683], [6.073, 8.922, 22.628], [4.705, 8.923, 21.153], [3.683, 3.491, 16.81], [9.957, 8.921, 21.164], [3.268, 1.921, 22.682], [9.458, 4.334, 16.214], [3.585, 3.671, 20.865], [5.254, 7.627, 13.097], [4.842, 2.434, 18.855], [4.455, 8.588, 18.81], [3.589, 7.172, 20.873], [7.548, 2.065, 18.147], [4.705, 1.923, 21.153], [7.369, 0.17, 22.26], [0.824, 1.922, 22.641], [9.956, 1.922, 21.165], [2.118, 3.67, 22.263], [8.225, 0.167, 18.798], [9.505, 1.883, 14.572], [8.838, 7.174, 20.868], [6.068, 5.422, 22.63], [2.118, 7.171, 22.264], [6.115, 7.17, 20.672], [0.868, 7.174, 20.679], [4.266, 6.694, 16.891], [3.588, 0.174, 20.866], [9.742, 5.813, 18.944], [9.43, 9.046, 19.109], [2.123, 0.171, 22.265], [2.538, 0.145, 16.814], [8.098, 5.828, 16.523], [9.394, 0.151, 17.003], [9.615, 7.418, 16.624], [2.241, 1.883, 19.008], [0.821, 5.425, 22.632], [3.84, 5.427, 14.38], [8.511, 5.424, 22.683], [4.702, 5.421, 21.155], [2.817, 5.47, 16.093], [6.072, 1.924, 22.627], [6.919, 9.792, 17.515], [1.933, 5.26, 18.058], [0.669, 6.94, 18.18], [7.279, 7.121, 17.828], [8.841, 0.171, 20.874], [0.867, 0.17, 20.684], [6.116, 0.17, 20.673], [8.932, 9.154, 15.832], [9.952, 5.424, 21.159], [0.487, 1.908, 10.824], [0.596, 5.186, 10.352], [6.716, 1.572, 14.08], [0.132, 3.771, 13.798], [7.428, 3.667, 19.301], [5.402, 1.041, 16.023], [8.539, 7.348, 19.077], [8.845, 0.7, 10.996], [7.496, 2.709, 10.185], [7.444, 2.617, 15.73], [1.542, 8.857, 18.425], [7.175, 9.941, 14.996], [1.85, 7.247, 16.374], [0.732, 2.006, 16.852]]}, "structure_after_r2SCAN": {"cell_angstrom": [10.5, 10.5, 28.0], "elements": "O O O O Si O Si O O O O O Si O O Si Si Si O Si Si O O O Si O Si O O Si O O O Si O O O O O Si Si O O Si O O O O O Si Si O O O O O O Si Si O Si O O O Si Si O O Si O O Si O O Hf Hf O O O O O O O O O Hf Hf O Hf O Hf Hf Hf Hf O O Hf O Hf O O O O O O O O Hf Hf O Hf Hf Hf O O O Hf O O O O O O Hf O Hf O O O O O O Hf Hf O O O Hf O O O O Hf Hf Li Li Dy Dy Li O Li Li Li O O O O O", "tags": "10110000110111101011100100001110110111110001000101110100000011100101001011211212112221121211122221221211121222221122222121121111121221211112221211111111111111", "positions_angstrom": [[1.778, 6.877, 10.282], [8.443, 6.073, 7.855], [5.167, 3.448, 14.532], [4.772, 9.87, 11.572], [9.724, 2.888, 8.336], [2.887, 0.908, 8.04], [4.263, 3.494, 7.008], [10.034, 6.24, 5.845], [0.865, 9.228, 10.127], [2.621, 2.197, 10.487], [4.219, 4.968, 6.342], [9.336, 6.302, 10.37], [3.571, 1.798, 9.222], [4.329, 7.346, 10.595], [9.398, 5.456, 12.918], [7.697, 0.242, 5.866], [5.415, 10.154, 15.807], [8.454, 5.959, 6.222], [6.711, 1.298, 11.597], [2.712, 3.666, 11.289], [4.637, 4.539, 13.48], [3.634, 6.554, 8.203], [2.22, 6.694, 6.039], [9.976, 0.723, 11.971], [1.938, 1.7, 6.954], [7.77, 4.581, 5.631], [6.352, 8.117, 6.125], [4.83, 7.526, 5.981], [7.435, 4.449, 9.772], [5.8, 0.291, 10.734], [7.245, 7.051, 14.742], [3.028, 2.708, 6.252], [8.923, 8.856, 9.067], [8.639, 5.291, 9.266], [8.655, 2.882, 7.149], [9.266, 1.957, 9.57], [5.974, 5.373, 12.989], [3.975, 3.572, 12.3], [4.252, 9.124, 15.503], [10.084, 0.629, 13.542], [7.491, 9.409, 8.509], [9.236, 10.458, 5.422], [0.541, 7.594, 7.94], [1.307, 8.114, 11.253], [6.641, 9.567, 5.393], [3.904, 3.24, 8.601], [10.012, 4.357, 8.971], [6.821, 9.864, 9.894], [6.643, 8.289, 7.708], [3.281, 6.403, 9.785], [6.54, 6.88, 13.271], [2.612, 8.526, 12.142], [7.672, 0.173, 7.5], [0.004, 7.715, 12.112], [0.144, 10.117, 7.707], [0.609, 8.67, 5.538], [5.844, 3.1, 6.837], [0.024, 8.908, 8.788], [0.727, 7.261, 6.339], [7.322, 1.73, 5.314], [9.2, 6.699, 11.953], [1.204, 3.868, 11.806], [3.139, 4.877, 10.274], [1.306, 0.767, 5.782], [0.179, 10.134, 6.077], [4.238, 8.363, 11.878], [0.671, 2.4, 7.755], [7.725, 7.352, 12.224], [3.73, 6.478, 6.606], [7.495, 7.1, 5.579], [4.929, 1.092, 9.649], [7.357, 3.101, 6.22], [4.079, 5.199, 18.753], [9.62, 9.682, 14.166], [6.879, 7.112, 21.862], [2.65, 3.615, 18.434], [1.457, 3.824, 14.885], [8.026, 1.863, 22.29], [6.384, 4.695, 17.218], [8.353, 3.614, 20.477], [1.104, 1.167, 13.953], [9.427, 1.484, 18.591], [2.776, 5.359, 22.288], [0.379, 3.61, 20.284], [0.34, 8.862, 22.243], [0.694, 0.39, 18.123], [2.065, 1.851, 15.54], [8.028, 8.861, 22.29], [8.84, 2.268, 16.546], [5.627, 3.615, 20.277], [2.861, 8.601, 16.816], [5.431, 2.886, 16.77], [5.128, 6.77, 18.027], [6.879, 3.613, 21.864], [2.782, 8.866, 22.286], [5.586, 8.864, 22.231], [4.218, 8.865, 20.757], [3.311, 3.522, 16.486], [9.47, 8.863, 20.768], [2.781, 1.863, 22.286], [9.11, 4.182, 15.854], [3.098, 3.613, 20.469], [5.229, 7.83, 13.025], [4.373, 2.383, 18.484], [4.072, 8.466, 18.448], [3.102, 7.113, 20.477], [7.112, 2.063, 17.987], [4.218, 1.865, 20.756], [6.882, 0.111, 21.863], [0.337, 1.864, 22.245], [9.47, 1.864, 20.769], [1.632, 3.611, 21.867], [7.662, 0.115, 18.401], [9.077, 1.797, 14.197], [8.351, 7.116, 20.472], [5.581, 5.364, 22.234], [1.632, 7.113, 21.868], [5.628, 7.111, 20.275], [0.38, 7.116, 20.283], [3.944, 6.653, 16.487], [3.101, 0.116, 20.47], [9.134, 5.8, 18.314], [9.006, 9.018, 18.73], [1.636, 0.112, 21.868], [2.182, 0.079, 16.584], [8.015, 5.777, 16.52], [8.703, 0.066, 16.597], [9.385, 7.427, 16.307], [1.797, 1.857, 18.695], [0.334, 5.367, 22.235], [3.493, 5.533, 13.999], [8.024, 5.366, 22.286], [4.215, 5.362, 20.759], [2.475, 5.432, 15.727], [5.586, 1.866, 22.23], [6.169, 9.969, 17.233], [1.478, 5.234, 17.696], [0.301, 6.972, 17.778], [6.907, 7.303, 17.397], [8.354, 0.113, 20.477], [0.38, 0.112, 20.288], [5.629, 0.112, 20.277], [8.347, 8.947, 15.421], [9.466, 5.366, 20.762], [0.402, 1.698, 10.709], [0.614, 5.174, 10.368], [6.436, 1.657, 13.844], [-0.22, 3.692, 13.642], [6.978, 3.667, 18.97], [4.775, 1.158, 15.575], [8.1, 7.424, 18.708], [8.666, 0.556, 10.738], [7.514, 2.744, 10.244], [7.108, 2.426, 15.628], [1.182, 8.785, 18.12], [6.646, 10.045, 14.685], [1.498, 7.201, 16.039], [0.373, 1.848, 16.493]]}, "notes_on_the_results": {"known_limit": "Where our DFT code holds a lanthanide's 4f shell in the core, it uses pslibrary's PAW files with an added f projector. That projector was set by agreement with VASP, so a repeat in VASP isn't wholly independent. "}, "run_times": ["melt and quench of 2 cells with the learned potential PET-MAD, 64 runs (158 atoms): 2,567 to 4,824 s each on 4 vCPUs (AMD EPYC, Intel Xeon).", "r²SCAN relaxation in our DFT code, 128 runs (158 atoms): 110 to 700 s each on 16 vCPUs (AMD EPYC, Intel Xeon).", "HSE06 single point in our DFT code, 4 runs (158 atoms): 462 to 659 s each on 16 vCPUs (AMD EPYC)."]}